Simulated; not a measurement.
{"formula": "SrAu2S4", "space_group": "I4_1/a", "property": "spin–orbit splittings at the band edges", "method": {"name": "r²SCAN with spin–orbit coupling", "program": "dft", "known_error": "In our tests on 11 semiconductors with no atom heavier than tellurium, r²SCAN's split-off energies were typically 5% under the measured ones (in Carrier and Wei, arXiv:cond-mat/0403409), while its gaps are usually too narrow, and its spin splittings have had only one test against measurement (Sakano et al., arXiv:1205.3005)."}, "notes": ["The bands, and so the gap, were made self-consistent with spin–orbit coupling, with no atom moved.", "The crystal has an inversion, which with time reversal keeps every level twofold, so no band's spins are split.", "Coordinates of k are in the reciprocal axes of the conventional cell."], "structure": {"origin_choice": 2, "cell": {"a": 7.261, "c": 12.067}, "sites": [["Sr", "4a", 0, 0.25, 0.125], ["Au", "8d", 0, 0, 0.5], ["S", "16f", 0.1467, 0.0317, 0.3251]], "relaxed_in": "r²SCAN", "starting_structure": "a guess, made by putting other elements into another crystal's structure, and relaxing or resizing it with learned potentials"}, "values": {"r²SCAN_gap_without_the_coupling_eV": 0.94, "r²SCAN_gap_with_the_coupling_eV": 0.96, "valence_top_at": "near k = (0.12, 0.48, 0.02)", "conduction_bottom_at": "Γ", "valence_spin_splitting_meV": 0, "valence_spin_splitting_coefficient_α_eV_Å": 0, "conduction_spin_splitting_meV": 0, "conduction_spin_splitting_coefficient_α_eV_Å": 0}, "ground_state": {"method": "r²SCAN", "program": "dft", "energy_above_hull_meV_per_atom": 0, "magnetic_order": "none"}, "notes_on_the_results": {"notes": ["Without the coupling, neither edge is a threefold level that lies clear of the other bands, so no split-off energy is given.", "The remaining notes are on the crystal's structure and ground state.", "At its size, the gap in r²SCAN is typically 20 to 40% too narrow, by our tests, and can be under half the real one."]}, "run_times": {"this_property": ["r²SCAN+SOC single point with band energies (14 atoms, 4×4×4 k-mesh, with a search for the band edges over many further k-points): 19 s on 16 vCPUs (AMD EPYC)."]}}